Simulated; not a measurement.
{"formula": "Li2Mn(SO4)2", "space_group": "P2_1/c", "property": "surface energy and band edges", "of": {"face": "(0 1 1)", "termination": "O, with Li at 0.79 Å, O at 1.00 Å, S at 1.21 Å and O at 1.54 Å beneath it as cut"}, "method": {"name": "r²SCAN+U (U = 1.7 eV on Mn) on a slab, with HSE06 for the band edges that are marked so", "program": "dft", "known_error": "Magnets with a gap are untested, and on ten faces of other crystals ionisation energies were on average 0.8 eV too low in r²SCAN and 0.4 eV off in HSE06, and up to 1.7 and 1.1 too low. No slab in those tests had a U."}, "notes": ["The slab was started in the crystal's magnetic order, and no other was tried at the face.", "The band edges are the crystal's own, and leave out the face's states in the gap.", "The moments are sizes, for each element's outermost atoms, however deep those lie. Each is within a sphere whose radius is about 0.4 of its atom's shortest bond, so a change in that bond at the face changes the value by that alone.", "The cut isn't flat, but goes round some atoms.", "The cut breaks 7.1 Li–O (1.92 to 1.97 Å) and 3.6 Mn–O (2.20 Å) bonds per nm², for the two new faces together.", "With a U, the d or f electrons at a face may have several states, and no other was sought.", "The slab is bare and stoichiometric. A learned potential (PET-OMat) chose its cut and starting positions, from which r²SCAN+U relaxed it, with its middle held. A reconstruction may have been missed.", "The remaining notes are on the crystal's structure and ground state.", "In our tests on oxides of divalent Mn or Ni, the gap in r²SCAN with a U was mostly too narrow, by up to 1.8 eV.", "r²SCAN+U can choose the wrong magnetic order, or give one to a crystal that really has none."], "values": {"surface_energy_J_per_m2": 0.4, "ionisation_energy_eV": 7.22, "electron_affinity_eV": 1.97, "ionisation_energy_hse06_eV": 7.99, "electron_affinity_hse06_eV": 1.63, "gap_at_face_eV": 4.49, "filled_surface_states_above_valence_top_eV": 0.64, "empty_surface_states_below_conduction_bottom_eV": 0.12, "tensile_surface_stress_averaged_over_directions_N_per_m": 0.5, "outer_atoms_move_out_from_slab_middle_A": {"O": -0.19}, "moment_within_spheres_of_topmost_atoms_μB": {"Mn": 4.19}, "their_moment_within_spheres_in_the_crystal_μB": {"Mn": 4.26}}, "structure": {"cell": {"a": 4.991, "b": 8.321, "c": 8.852, "beta": 121.07}, "sites": [["Li", "4e", 0.0181, 0.1305, 0.6047], ["Mn", "2a", 0, 0, 0], ["S", "4e", 0.3315, 0.6976, 0.2984], ["O", "4e", 0.1768, 0.5857, 0.1494], ["O", "4e", 0.1914, 0.6392, 0.7456], ["O", "4e", 0.2886, 0.6467, 0.4449], ["O", "4e", 0.3295, 0.2037, 0.1372]], "relaxed_in": "r²SCAN+U (U = 1.7 eV on Mn)", "starting_structure": "a calculated one from the Materials Project", "slab": {"atoms": 78, "thickness_A": 16.8, "surface_cell": {"a": 4.99, "b": 11.27, "gamma": 87.8}}}, "ground_state": {"method": "r²SCAN+U", "program": "dft", "energy_above_hull_meV_per_atom": 0, "magnetic_order": "antiferromagnetic"}, "run_times": {"this_property": ["The learned potential PET-OMat, first guess at the structure, which DFT may not use (26 atoms): 12 s on 4 vCPUs (AMD EPYC).", "The learned potential PET-OMat, screening and relaxations of candidate slabs, 4 runs: from 1.7 min (at most 96 atoms, 1 face) to 12 min (at most 96 atoms, 11 faces) on 16 vCPUs, summing to 22 min.", "r²SCAN+U relaxation in a fixed cell, 6 runs (spin-polarised, cell with vacuum): from 63 s (52 atoms, 8 k-points, 6 steps) to 2.2 min (78 atoms, 12 k-points, 8 steps) on 16 vCPUs (AMD EPYC), summing to 10 min.", "r²SCAN+U single point, 12 runs (spin-polarised): from 10 s (26 atoms, 45 k-points) to 1.9 min (130 atoms, 9 k-points, cell with vacuum) on 16 vCPUs (AMD EPYC), summing to 8.2 min.", "r²SCAN+U single point with band energies, 5 runs (spin-polarised): from 8 s (26 atoms, 20 k-points, bands at 1 k-point) to 3.3 min (130 atoms, 9 k-points, bands at 20 k-points, cell with vacuum) on 16 vCPUs (AMD EPYC), summing to 8.3 min.", "HSE06 single point with band energies (26 atoms, 20 k-points, bands at 8 k-points, spin-polarised): 49 s on 16 vCPUs (AMD EPYC).", "HSE06 single point, 3 runs (spin-polarised, cell with vacuum): from 1.7 min (52 atoms, 6 k-points) to 3.4 min (78 atoms, 4 k-points) on 16 vCPUs (AMD EPYC), summing to 7.5 min.", "Together these used 15 vCPU-hours.", "These runs were for 3 cuts of its faces together."]}}